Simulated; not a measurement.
{"formula": "Th2CBr3", "space_group": "C2/m", "property": "electric field gradients and quadrupole couplings", "method": {"name": "r²SCAN+rVV10", "program": "dft", "known_error": "In our tests on 74 crystals, 83 quadrupole couplings of various elements lay typically 10% from the measured ones, and within 25% four times in five, though small ones can be far off."}, "notes": ["The gradients are for atoms at rest. Vzz is the tensor's principal value of largest size. A coupling is the size of eQVzz/h, for the isotope's tabulated quadrupole moment Q (Stone, IAEA, INDC(NDS)-0833, 2021). A site's number counts its element's sites in the structure's order.", "Spin–orbit coupling is left out, which can move the gradients at and beside Th. In our tests it moved some heavy elements' by next to nothing, and Bi's in Bi₂Se₃ by over half.", "We haven't compared a gradient at Th1 and Th2 with measurement, so the known error doesn't cover it."], "caution": "Some of these results are doubtful; see the notes after them.", "structure": {"cell": {"a": 16.837, "b": 4.155, "c": 11.111, "beta": 119.08}, "sites": [["Th", "4i", 0.0826, 0, 0.4531], ["Th", "4i", 0.3692, 0, 0.2187], ["C", "4i", 0.0781, 0, 0.6635], ["Br", "4i", 0.1615, 0, 0.018], ["Br", "4i", 0.267, 0, 0.3821], ["Br", "4i", 0.4499, 0, 0.7743]], "relaxed_in": "r²SCAN+rVV10", "starting_structure": "a calculated one from the Alexandria database"}, "values": {"sites": {"Th1": {"Vzz_1e21_V_per_m2": -17.7, "asymmetry": 0.97, "isotope": "229Th", "quadrupole_coupling_size_MHz": 1328, "highest_NQR_line_MHz": 353}, "Th2": {"Vzz_1e21_V_per_m2": -33.7, "asymmetry": 0.81, "isotope": "229Th", "quadrupole_coupling_size_MHz": 2533, "highest_NQR_line_MHz": 691}, "C": {"Vzz_1e21_V_per_m2": 0.46, "asymmetry": 0.91}, "Br1": {"Vzz_1e21_V_per_m2": -5.07, "asymmetry": 0.39, "Vzz_axis": "at 64° to its shortest bond (to Th)", "isotope": "79Br", "quadrupole_coupling_size_MHz": 37.9, "highest_NQR_line_MHz": 19.4}, "Br2": {"Vzz_1e21_V_per_m2": 7.56, "asymmetry": 0.12, "Vzz_axis": "along a", "isotope": "79Br", "quadrupole_coupling_size_MHz": 56.5, "highest_NQR_line_MHz": 28.3}, "Br3": {"Vzz_1e21_V_per_m2": 3.99, "asymmetry": 0.32, "Vzz_axis": "at 47° to its shortest bond (to Th)", "isotope": "79Br", "quadrupole_coupling_size_MHz": 29.8, "highest_NQR_line_MHz": 15.1}}}, "ground_state": {"method": "r²SCAN+rVV10", "program": "dft", "energy_above_hull_meV_per_atom": 4, "magnetic_order": "none"}, "notes_on_the_results": {"notes": ["By Löwdin's projections, Br1's p orbital along the axis of Vzz holds 1.83 electrons, and the two across it 1.77 each on average; Br2's p orbital along the axis of Vzz holds 1.72 electrons, and the two across it 1.79 each on average; Br3's p orbital along the axis of Vzz holds 1.74 electrons, and the two across it 1.77 each on average. These counts move charge from anions to cations, so they compare only between sites with like neighbours, and to about 0.03 electron. In our tests an imbalance of under 0.2 electron followed the gradient poorly.", "Where the asymmetry is near 1, Vzz's sign and axis say little.", "The remaining notes are on the crystal's structure and ground state.", "The crystal's strongest bonds, judged by their lengths, formed layers before its relaxation, and now form a three-dimensional network.", "In r²SCAN+rVV10, a gap as narrow as this crystal's is often half the real one, or less."]}, "run_times": {"this_property": ["r²SCAN+rVV10 single point with electric field gradients (12 atoms, 120 k-points): 13 s on 16 vCPUs (Intel Xeon).", "r²SCAN+rVV10 single point (12 atoms, 120 k-points): 17 s on 16 vCPUs (Intel Xeon).", "Together these used 8.0 vCPU-minutes."]}}